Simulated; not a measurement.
{"formula": "C18H12N2NiS2", "space_group": "P2_1/c", "property": "refractive index and optical absorption", "method": {"name": "r²SCAN+rVV10 by independent particles, moved to HSE06's gap, without excitons, local fields, phonons or spin–orbit coupling", "program": "dft", "known_error": "We have no test on magnets, and in our tests on 54 other crystals with direct gaps over 1.2 eV, it missed the refractive index measured below the gap by 3% on average."}, "notes": ["In a magnet one shift for all transitions is crude, and those within an ion's own shell, which colour many such crystals, are missing. Local fields would lower the index and the absorption most for light polarised perpendicular to its chains.", "HSE06 can open a false gap in a magnetic chalcogenide, pnictide or intermetallic compound of V, Cr, Fe, Co or Ni that is really a metal, or make a real gap far too wide: in one of our tests three times the measured one.", "The onsets share the error of HSE06's gap. In our tests on 44 magnetic insulators of 3d metals, HSE06 missed the measured gap, mostly an edge of absorption, by 0.7 eV on average, and was usually too wide.", "The remaining notes are on the crystal's structure and ground state.", "Without a U, the gap in r²SCAN+rVV10 of a compound with moments on an open d shell can be several times too narrow.", "r²SCAN+rVV10 can choose the wrong magnetic order, or give one to a crystal that really has none."], "caution": "The crystal's structure or ground state is in some doubt; see the notes after the results.", "structure": {"cell": {"a": 3.617, "b": 14.751, "c": 12.673, "beta": 91.78}, "sites": [["N", "4e", 0.0721, 0.1143, 0.0892], ["H", "4e", 0.0266, 0.1875, 0.7897], ["H", "4e", 0.21, 0.6693, 0.8962], ["H", "4e", 0.1911, 0.6977, 0.5176], ["H", "4e", 0.3321, 0.2131, 0.4254], ["H", "4e", 0.3007, 0.0522, 0.6643], ["H", "4e", 0.3658, 0.5664, 0.029], ["Ni", "2a", 0, 0, 0], ["C", "4e", 0.0433, 0.2425, 0.7332], ["C", "4e", 0.0737, 0.6936, 0.4379], ["C", "4e", 0.0865, 0.7323, 0.869], ["C", "4e", 0.2066, 0.1745, 0.2645], ["C", "4e", 0.2271, 0.1042, 0.1879], ["C", "4e", 0.3522, 0.1594, 0.3675], ["C", "4e", 0.4149, 0.0216, 0.2134], ["C", "4e", 0.4468, 0.51, 0.1842], ["C", "4e", 0.482, 0.5781, 0.1077], ["S", "4e", 0.4815, 0.5579, 0.6141]], "relaxed_in": "r²SCAN+rVV10", "starting_structure": "a measured one from the Crystallography Open Database"}, "values": {"refractive_index_at_long_wavelengths": 2.17, "electronic_permittivity": 4.71, "refractive_index_at_589_nm": 2.49, "refractive_index_at_589_nm_by_polarisation": {"nearly perpendicular to the bc plane": 2.25, "along b": 2.44, "at 9° from c": 2.75}, "birefringence_at_long_wavelengths": 0.379, "birefringence_at_589_nm": 0.504, "abbe_number": null, "onset_of_direct_absorption_at_1_per_μm_eV": 1.93, "onset_above_band_gap_eV": 0.24, "onset_of_direct_absorption_at_10_per_μm_eV": 2.27, "direct_absorption_at_589_nm_per_μm": 3.2, "efficiency_of_an_ideal_solar_cell_0.5_μm_thick_by_direct_absorption_percent": 20.6}, "ground_state": {"method": "r²SCAN+rVV10", "program": "dft", "energy_above_hull_meV_per_atom": 180, "magnetic_order": "ferromagnetic", "kind_of_order_is_decided_in_this_method": false}, "notes_on_the_results": {"notes": ["Every transition is moved up by 0.71 eV, which makes the least direct gap 1.90 eV, as in HSE06. The band gap in HSE06 is 1.68 eV, and without a phonon or the flip of a spin nothing is absorbed between the two.", "The transition across r²SCAN+rVV10's least direct gap, at Γ, is weak: its Kane energy 2|p|²/m is 0.22 eV, as a mean over polarisations. The first transition at that point whose mean Kane energy is 1 eV or more lies 1.34 eV higher.", "Some polarisation reaches 1 per μm at 1.90 eV, and at 2.14 eV all of them do, a spread of 0.25 eV. The first polarisation lies along b and the last at 42° from a, 90° apart.", "Up to 9 eV, the mean ε₂, smoothed by 0.1 eV, has 5 peaks, of which the lowest in energy and the most prominent are 2.8 at 2.4 eV, 1.7 at 3.2 eV, 8.1 at 4.8 eV and 5.9 at 5.9 eV.", "Light of 589 nm lies above the direct gap, so the index there is the real part of a complex one, which we haven't tested and which can change fast with the wavelength. The mean index doesn't rise from 656 nm to 486, where it is 2.48 and 2.05, so it has no Abbe number.", "Sunlight (AM1.5G) offers 23.0 mA/cm² above the band gap of 1.68 eV, of which a film 500 nm thick on a mirror, with no reflection at its front, absorbs 16.3 by direct transitions. With only the radiative loss of a perfect absorber with that gap, a film's efficiency would be 20.6%.", "The remaining notes are on the crystal's structure and ground state.", "Its volume ends 5% smaller than in the measured structure from which it began. The calculation leaves out thermal and zero-point expansion.", "The magnetic order is undecided, since the lowest states are too close to rank with confidence.", "The gap depends on the order: in r²SCAN+rVV10 and on the same k-points, another state, with opposed spins and no net moment, has a gap that is 0.08 eV wider."]}, "run_times": {"this_property": ["HSE06 single point with band energies (70 atoms, 12 k-points, bands at 4 k-points, spin-polarised): 78 s on 32 vCPUs (AMD EPYC).", "r²SCAN+rVV10 single point with independent-particle optics (70 atoms, 64 k-points, 32-point k-mesh for the optics, 302 bands, k·p interpolation between the k-points, spin-polarised): 2.9 min on 16 vCPUs (AMD EPYC).", "r²SCAN+rVV10 single point with independent-particle optics (70 atoms, 64 k-points, 1 k-point for the optics, 93 empty bands, spin-polarised): 3.0 min on 16 vCPUs (AMD EPYC).", "Together these used 2.3 vCPU-hours."]}}